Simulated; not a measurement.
{"material": "HfO2 with Mg on 3.12% of the cation sites and Ta on 6.25% of the cation sites, stress-free", "series": ["Fluorite oxides with 1 Mg on cation sites and 2 Ta on cation sites, in a cell of 32 formula units, stress-free: the host changes", "HfO2 with 1 X on cation sites and 2 Ta on cation sites, in a cell of 32 formula units, stress-free: the element X changes", "HfO2 with n Mg on cation sites and 2n Ta on cation sites, in a cell of 32 formula units, stress-free: the number n changes"], "method": "Plane-wave PAW DFT in our DFT code, with static nuclei, in a neutral periodic cell of 32 formula units, Hf29Ta2MgO64. Structures were searched with the learned potential PET-MAD, which also proposed the steps, and relaxed on r²SCAN+rVV10's forces at the k-point (¼, ¼, ¼). Values in r²SCAN, PBEsol and LDA are each relaxed again in that functional, on its own lattice, and HSE06's are single points on the r²SCAN+rVV10 structures. Energies, gaps and charges are taken on four k-points that include Γ, after a search for lower electronic states, which also tries spin in the main method, and in the others if the gap is narrow. A gap is between the last filled and the first empty level there, a defect's included. The smooth cutoff is centred at 570 eV, or 510 eV in HSE06. The cell's edges are free and its angles held. The polar phase's long axis is a, its polar and spacer layers alternate along b, and its polar axis is c. Space groups are those of the pure oxides. The starting state was tested for a plateau by relaxing its atoms further, towards 0.001 eV/Å, and then its cell if they moved, and any fall of over 0.5 meV per formula unit was kept. The reversed states and any minimum on a route weren't tested so. The cations are in one fixed quasi-random arrangement. Coordinations are Hoppe's effective ones, with their weighted bond lengths. The dopants' and vacancies' sites aren't searched again in the reversed state, so it can differ in energy. Uniform reversal is a climbing elastic band on which the rows of anions along c are held in step, as is the ions' net shift along a and b. The atoms are otherwise free. A barrier is its top over the starting state. That top wasn't tested for a second unstable direction, so a lower way may lie beside it. The polarisation is half the charge that a reversal moves along c, by Berry phases. Those phases, and the images' and the reversed state's energies, are at (¼, ¼, ¼). The steepest slope is the field along c at which the band's own path would run downhill throughout. Nothing is relaxed in a field, so it only estimates the intrinsic coercive field. Real films switch by nuclei and moving walls, at lower fields. The free path holds no atoms, and its barrier depends on the cell's size. It was searched with PET-MAD, on which its way between the saddles rests. The other methods have only the saddle that is highest in the main one.", "known_errors": ["The checks against measurements give mean differences, for r²SCAN+rVV10 unless another method is named. Our marks were set beforehand. A value's is in brackets, and changes between compositions or stresses have to be within 50% of their size, with 80% going the right way.", "The polarisation by the tetragonal route, against spontaneous ones inferred from Y-doped HfO2 films: 12% off on 3 values (mark 20%). This met our marks.", "That polarisation, against √3 times the remanent one of (111) HfO2 films with Ce, Y or Zr: 2.1 times as large on 5 values (mark 20%); the changes are 46% off; 2 of 2 go the right way. This missed our marks. A remanent value counts only the part of a film that is polar and switches.", "The steepest slope of a uniform reversal's energy against its polarisation, on the route where it's least, against the coercive fields along c of (111) HfO2 films with Ce, Y or Zr: 7.7 times as large on 5 values (mark 50%). This missed our marks. Films switch by nuclei and moving walls.", "Barriers have no measured values. Other dopants weren't checked, nor the effects of vacancies or strain.", "VASP's r²SCAN+rVV10 differs by 4% on 22 barriers (of 74 meV per formula unit on average).", "In undoped crystals, on 24 barriers (of 106 meV per formula unit on average), the differences from the RPA are 5% for r²SCAN+rVV10, 7% for r²SCAN, 5% for PBEsol, 9% for LDA and 12% for HSE06.", "The free path is searched twice, the second time harder, and the lower sound one is kept. ", "Our DFT code warns that the Berry phases' mesh is coarse, but 2×2×4 k-points changed 15 polarisations by 0.3% at most.", "Another quasi-random arrangement of the dopants changed 48 uniform barriers by 11% on average, and 37 meV per formula unit at most."], "starting_state": {"r²SCAN+rVV10": {"a_b_c_A": [5.224, 5.004, 5.035], "volume_per_cation_site_A3": 32.9, "by_element": {"Ta": {"coordination": 6.7, "bond_A": 2.046, "bader_charge_e": 3.04}, "Hf": {"coordination": 6.7, "bond_A": 2.129, "bader_charge_e": 2.73}, "Mg": {"coordination": 6.3, "bond_A": 2.157, "bader_charge_e": 1.78}, "O": {"coordination": 3.4, "bond_A": 2.122, "bader_charge_e": -1.36}}, "mean_anion_shifts_from_fluorite_A": {"tetragonal_along_a": 0.352, "polar_along_c": 0.283, "antipolar_along_c": 0.288}}, "gap_eV": {"r²SCAN+rVV10": 4.18, "HSE06": 5.33}}, "uniform_reversal": {"by the tetragonal structure": {"motion": "The threefold oxygens go back through their fluorite sites, and the same layers end polar.", "barrier_meV_per_formula_unit": {"r²SCAN+rVV10": 79.3, "r²SCAN": 79.0, "PBEsol": 75.2, "LDA": 74.5, "HSE06": 71.0}, "polarisation_uC_per_cm2": {"r²SCAN+rVV10": 54.0, "r²SCAN": 51.8, "PBEsol": 54.3, "LDA": 56.8}, "steepest_slope_as_a_field_there_and_back_MV_per_cm": {"r²SCAN+rVV10": [16.1, 18.4], "r²SCAN": [15.9, 16.7], "PBEsol": [16.5, 16.7], "LDA": [17.1, 18.2]}, "reversed_state's_energy_meV_per_formula_unit": {"r²SCAN+rVV10": -1.5, "r²SCAN": -1.6, "PBEsol": -1.5, "LDA": -1.5}, "r²SCAN+rVV10": {"tetragonal_minimum": "yes", "anions'_mean_travel_against_the_cations_A": 0.567, "effective_charge_of_an_anion_over_that_travel_e": -1.96, "images": {"charge_switched_uC_per_cm2": [0.0, 7.0, 14.4, 22.4, 30.5, 37.9, 52.6, 62.6, 70.8, 83.3, 92.5, 100.2, 108.0], "energy_meV_per_formula_unit": [0.0, 9.7, 32.5, 56.7, 71.1, 74.3, 70.7, 75.4, 79.4, 66.9, 37.0, 9.9, -1.5], "largest_force_left_eV_per_A": 0.03}}, "top": {"r²SCAN+rVV10": {"a_b_c_A": [5.211, 5.044, 5.043], "volume_per_cation_site_A3": 33.14, "by_element": {"Ta": {"coordination": 5.0, "bond_A": 1.964, "bader_charge_e": 3.02}, "Hf": {"coordination": 6.3, "bond_A": 2.122, "bader_charge_e": 2.74}, "Mg": {"coordination": 4.9, "bond_A": 2.08, "bader_charge_e": 1.77}, "O": {"coordination": 3.1, "bond_A": 2.108, "bader_charge_e": -1.36}}, "mean_anion_shifts_from_fluorite_A": {"tetragonal_along_a": 0.308, "polar_along_c": -0.08, "antipolar_along_c": -0.063}}, "gap_eV": {"r²SCAN+rVV10": 4.41, "HSE06": 5.56}}}, "with the layers changing roles": {"motion": "The spacer layers turn polar as the polar ones turn into spacers. Halfway is the Pbcn structure, or the tetragonal one where the antipolar shift vanishes.", "barrier_meV_per_formula_unit": {"r²SCAN+rVV10": 79.3, "r²SCAN": 52.7, "PBEsol": 77.9, "HSE06": 40.0}, "HSE06_along_the_band": {"about": "The r²SCAN+rVV10 top is image 4, where the start is 0. HSE06 was run on each inner image whose r²SCAN+rVV10 energy over the start is positive and exceeds 80% of HSE06's at that top, and its highest counts as its top. Its own path wasn't relaxed.", "energy_by_image_meV_per_formula_unit": {"2": 27.7, "3": 40.0, "4": 36.8, "5": 8.5, "6": -15.5, "7": 5.0, "8": 31.8, "9": 35.5, "10": 24.6}}, "polarisation_uC_per_cm2": {"r²SCAN+rVV10": 53.9, "r²SCAN": 51.8, "PBEsol": 54.2, "LDA": 56.7}, "steepest_slope_as_a_field_there_and_back_MV_per_cm": {"r²SCAN+rVV10": [14.7, 14.9], "r²SCAN": [16.9, 21.3], "PBEsol": [14.5, 15.5], "LDA": [19.2, 18.8]}, "reversed_state's_energy_meV_per_formula_unit": {"r²SCAN+rVV10": -1.2, "r²SCAN": -1.5, "PBEsol": -1.2, "LDA": -1.0}, "antipolar_shift_near_halfway_A": {"r²SCAN+rVV10": 0.4, "r²SCAN": 0.4, "PBEsol": 0.4, "LDA": 0.39}, "r²SCAN+rVV10": {"anions'_mean_travel_against_the_cations_A": 0.565, "effective_charge_of_an_anion_over_that_travel_e": -1.96, "images": {"charge_switched_uC_per_cm2": [0.0, 10.0, 21.2, 30.8, 39.4, 48.8, 53.7, 59.3, 68.9, 76.7, 86.7, 97.7, 107.9], "energy_meV_per_formula_unit": [0.0, 14.8, 47.8, 71.1, 79.4, 66.1, 52.6, 63.6, 75.6, 68.3, 45.3, 13.8, -1.2], "largest_force_left_eV_per_A": 0.04}}, "top": {"r²SCAN+rVV10": {"a_b_c_A": [5.494, 4.979, 5.108], "volume_per_cation_site_A3": 34.93, "by_element": {"Ta": {"bond_A": 1.988, "bader_charge_e": 3.05}, "Hf": {"coordination": 5.8, "bond_A": 2.085, "bader_charge_e": 2.74}, "Mg": {"coordination": 5.9, "bond_A": 2.111, "bader_charge_e": 1.77}, "O": {"coordination": 2.9, "bond_A": 2.079, "bader_charge_e": -1.36}}, "mean_anion_shifts_from_fluorite_A": {"tetragonal_along_a": 0.481, "polar_along_c": 0.087, "antipolar_along_c": 0.313}}, "gap_eV": {"r²SCAN+rVV10": 4.63, "HSE06": 5.77}}}, "across the cation planes": {"motion": "The threefold oxygens go on through a plane of cations, by the Pbcm structure. That moves charge the opposite way to the other two routes.", "barrier_meV_per_formula_unit": {"r²SCAN+rVV10": 163.0, "r²SCAN": 176.3, "PBEsol": 164.9, "LDA": 161.3, "HSE06": 193.1}, "polarisation_uC_per_cm2": {"r²SCAN+rVV10": 68.6, "r²SCAN": 70.1, "PBEsol": 68.4, "LDA": 68.0}, "steepest_slope_as_a_field_there_and_back_MV_per_cm": {"r²SCAN+rVV10": [17.2, 17.2], "r²SCAN": [18.0, 18.3], "PBEsol": [17.6, 17.8], "LDA": [17.8, 17.9]}, "reversed_state's_energy_meV_per_formula_unit": {"r²SCAN+rVV10": -1.2, "r²SCAN": -1.4, "PBEsol": -1.1, "LDA": -1.0}, "r²SCAN+rVV10": {"anions'_mean_travel_against_the_cations_A": 0.694, "effective_charge_of_an_anion_over_that_travel_e": -2.03, "images": {"charge_switched_uC_per_cm2": [0.0, 8.2, 19.7, 34.2, 51.0, 69.0, 86.7, 103.2, 117.6, 129.0, 137.3], "energy_meV_per_formula_unit": [0.0, 10.8, 45.6, 96.4, 143.5, 162.9, 143.3, 95.3, 44.3, 9.8, -1.2], "largest_force_left_eV_per_A": 0.03}}, "top": {"r²SCAN+rVV10": {"a_b_c_A": [5.248, 4.96, 4.936], "volume_per_cation_site_A3": 32.11, "by_element": {"Ta": {"coordination": 5.8, "bond_A": 2.003, "bader_charge_e": 3.02}, "Hf": {"coordination": 6.2, "bond_A": 2.114, "bader_charge_e": 2.72}, "Mg": {"bond_A": 2.119, "bader_charge_e": 1.77}, "O": {"coordination": 3.1, "bond_A": 2.093, "bader_charge_e": -1.35}}, "mean_anion_shifts_from_fluorite_A": {"tetragonal_along_a": 0.365, "polar_along_c": 0.621, "antipolar_along_c": 0.621}}, "gap_eV": {"r²SCAN+rVV10": 4.24, "HSE06": 5.32}}}}, "easiest_uniform_route": {"r²SCAN+rVV10": "by the tetragonal structure or with the layers changing roles (within 2 meV)", "r²SCAN": "with the layers changing roles", "PBEsol": "by the tetragonal structure", "LDA": "by the tetragonal structure", "HSE06": "with the layers changing roles"}, "lowest_free_path_found": {"search": "PET-MAD relaxed 14 paths, towards 3 reversed states. The one that was kept, by its r²SCAN+rVV10 top, began as the route across the cation planes, taken by single rows of oxygen. It has 5 high summits in PET-MAD, of which r²SCAN+rVV10 refined 1.", "barrier_meV_per_formula_unit": {"r²SCAN+rVV10": 56.0, "PBEsol": 54.9, "LDA": 54.5}, "PET-MAD": {"deepest_well_on_the_way_under_both_polar_states_meV_per_formula_unit": 10}, "r²SCAN+rVV10": {"barrier_eV_per_cell": 1.79, "barrier_over_the_lowest_uniform_one": 0.71, "rows_of_oxygen_at_the_top": {"under a fifth of the way": 5, "on their way": 3, "over four fifths of the way": 0}}, "top": {"r²SCAN+rVV10": {"a_b_c_A": [5.213, 4.979, 5.031], "volume_per_cation_site_A3": 32.65, "by_element": {"Ta": {"coordination": 6.6, "bond_A": 2.043, "bader_charge_e": 3.04}, "Hf": {"coordination": 6.7, "bond_A": 2.127, "bader_charge_e": 2.73}, "Mg": {"coordination": 6.3, "bond_A": 2.154, "bader_charge_e": 1.78}, "O": {"coordination": 3.3, "bond_A": 2.118, "bader_charge_e": -1.36}}, "mean_anion_shifts_from_fluorite_A": {"tetragonal_along_a": 0.348, "polar_along_c": 0.446, "antipolar_along_c": 0.454}}, "gap_eV": {"r²SCAN+rVV10": 4.27, "HSE06": 5.41}}}, "changes": {"from": "HfO2, stress-free", "the barrier to uniform reversal by the tetragonal structure, in meV per formula unit": {"r²SCAN+rVV10": -6.3, "r²SCAN": -5.6, "PBEsol": -4.6, "LDA": -4.4, "HSE06": -9.2, "methods_agree_on_the_sign": "yes"}, "the barrier to uniform reversal with the layers changing roles, in meV per formula unit": {"r²SCAN": -12.8, "HSE06": -12.0, "methods_agree_on_the_sign": "yes"}, "the barrier to uniform reversal across the cation planes, in meV per formula unit": {"r²SCAN+rVV10": -4.7, "PBEsol": -5.6, "LDA": -4.9, "HSE06": -7.0, "methods_agree_on_the_sign": "yes"}, "the barrier on the lowest free path found, in meV per formula unit": {"r²SCAN+rVV10": -4.9, "r²SCAN": -5.0, "PBEsol": -5.1, "LDA": -5.2, "methods_agree_on_the_sign": "yes"}, "the polarisation that reverses by the tetragonal structure, in μC/cm²": {"r²SCAN+rVV10": 0.1, "r²SCAN": -0.4, "PBEsol": -0.1, "LDA": -0.1, "methods_agree_on_the_sign": "too close to tell"}, "the polarisation that reverses across the cation planes, in μC/cm²": {"r²SCAN+rVV10": 0.4, "r²SCAN": 0.8, "PBEsol": 0.7, "LDA": 0.6, "methods_agree_on_the_sign": "yes"}}, "r²SCAN+rVV10_structure_at_the_top_by_the_tetragonal_structure": {"cell_A": [[10.422, 0.0, 0.0], [0.0, 10.087, 0.0], [0.0, 0.0, 10.086]], "fractional_positions": {"Ta": "0.9984 0.0101 0.0241; 0.4858 0.4914 0.5204", "Hf": "0.0035 0.0049 0.5231; 0.0073 0.2567 0.2700; 0.0059 0.2515 0.7733; 0.9936 0.5085 0.0284; 0.9976 0.5034 0.5216; 0.9968 0.7512 0.2731; 0.0086 0.7548 0.7753; 0.2511 0.0025 0.2663; 0.2580 0.9982 0.7667; 0.2548 0.2589 0.0273; 0.2434 0.2548 0.5123; 0.2519 0.5004 0.7735; 0.2447 0.7397 0.0218; 0.2446 0.7420 0.5089; 0.4908 0.9968 0.0226; 0.4862 0.9930 0.5186; 0.5074 0.2407 0.2774; 0.5036 0.2451 0.7764; 0.4919 0.4992 0.0309; 0.5036 0.7326 0.2802; 0.5132 0.7447 0.7738; 0.7498 0.9950 0.2827; 0.7526 0.0053 0.7761; 0.7409 0.2465 0.0263; 0.7528 0.2464 0.5240; 0.7544 0.4938 0.2800; 0.7600 0.5049 0.7802; 0.7379 0.7447 0.0340; 0.7543 0.7536 0.5332", "Mg": "0.2420 0.5050 0.2671", "O": "0.1490 0.1227 0.1367; 0.1013 0.1218 0.3889; 0.1529 0.1225 0.6406; 0.0938 0.1063 0.8910; 0.0917 0.3644 0.1237; 0.1489 0.3716 0.3816; 0.0912 0.3678 0.6338; 0.1614 0.3547 0.8762; 0.1363 0.6284 0.1461; 0.0922 0.6327 0.4017; 0.1562 0.6213 0.6432; 0.1028 0.6126 0.8928; 0.0818 0.8790 0.1331; 0.1514 0.8719 0.3811; 0.0967 0.8703 0.6360; 0.1642 0.8596 0.8795; 0.4005 0.1358 0.1430; 0.3499 0.1264 0.3922; 0.4043 0.1287 0.6433; 0.3480 0.1358 0.8909; 0.3452 0.3938 0.1380; 0.4083 0.3685 0.4000; 0.3386 0.3872 0.6314; 0.4070 0.3875 0.8854; 0.3992 0.6484 0.1298; 0.3524 0.6218 0.3884; 0.4119 0.6271 0.6342; 0.3522 0.6383 0.8818; 0.3277 0.8988 0.1116; 0.4015 0.8808 0.3697; 0.3416 0.8808 0.6207; 0.4173 0.8952 0.8655; 0.6508 0.1172 0.1538; 0.6025 0.1100 0.4019; 0.6545 0.1388 0.6597; 0.5998 0.1215 0.9035; 0.5943 0.3641 0.1390; 0.6541 0.3572 0.3879; 0.5847 0.3850 0.6382; 0.6585 0.3662 0.8864; 0.6428 0.6159 0.1616; 0.5961 0.6035 0.4124; 0.6610 0.6376 0.6650; 0.6019 0.6212 0.9087; 0.5835 0.8611 0.1353; 0.6522 0.8521 0.3852; 0.5996 0.8800 0.6371; 0.6633 0.8657 0.8880; 0.9034 0.1223 0.1435; 0.8522 0.1279 0.3949; 0.9018 0.1295 0.6453; 0.8515 0.1335 0.8993; 0.8449 0.3762 0.1392; 0.9025 0.3807 0.3874; 0.8396 0.3855 0.6358; 0.9112 0.3903 0.8828; 0.8891 0.6241 0.1562; 0.8444 0.6252 0.4046; 0.9072 0.6283 0.6533; 0.8529 0.6370 0.9054; 0.8387 0.8751 0.1491; 0.8999 0.8782 0.4016; 0.8514 0.8790 0.6551; 0.9167 0.8907 0.9009"}}, "run_times": ["tighter r²SCAN+rVV10 relaxations of the phases in our DFT code, 15 runs (96 atoms): 59 to 152 s each on 8 vCPUs (AMD EPYC 9755).", "one route's r²SCAN+rVV10 relaxations and elastic bands in our DFT code, with starts and steps from PET-MAD, 3 runs (96 atoms): 922 to 1,298 s each on 8 vCPUs (AMD EPYC 9755).", "a search for paths with PET-MAD, and its r²SCAN+rVV10 saddles in our DFT code, 2 runs (96 atoms): 1,136 to 1,530 s each on 16 vCPUs (Intel Xeon 6975P-C, Intel Xeon Platinum 8488C).", "r²SCAN+rVV10 single points in our DFT code, with a search for lower electronic states and Bader charges (96 atoms): 2,608 s on 8 vCPUs (AMD EPYC 9755).", "the phases, bands and saddle relaxed again in r²SCAN, in our DFT code, with steps from PET-MAD (96 atoms): 3,131 s on 8 vCPUs (AMD EPYC 9755).", "tighter r²SCAN relaxations of the phases in our DFT code (96 atoms): 211 s on 8 vCPUs (AMD EPYC 9755).", "r²SCAN single points in our DFT code, with a search for lower electronic states (96 atoms): 968 s on 8 vCPUs (AMD EPYC 9755).", "the phases, bands and saddle relaxed again in PBEsol, in our DFT code, with steps from PET-MAD (96 atoms): 1,947 s on 8 vCPUs (AMD EPYC 9755).", "tighter PBEsol relaxations of the phases in our DFT code (96 atoms): 354 s on 8 vCPUs (AMD EPYC 9755).", "PBEsol single points in our DFT code, with a search for lower electronic states (96 atoms): 205 s on 8 vCPUs (AMD EPYC 9755).", "the phases, bands and saddle relaxed again in LDA, in our DFT code, with steps from PET-MAD (96 atoms): 2,244 s on 8 vCPUs (AMD EPYC 9755).", "tighter LDA relaxations of the phases in our DFT code (96 atoms): 266 s on 8 vCPUs (AMD EPYC 9755).", "LDA single points in our DFT code, with a search for lower electronic states (96 atoms): 270 s on 8 vCPUs (AMD EPYC 9755).", "HSE06 single points in our DFT code, with a search for lower electronic states, 2 runs (96 atoms): 80 to 85 s each on one H100.", "r²SCAN+rVV10 single points in our DFT code, with a search for lower electronic states and Berry phases (96 atoms): 3,391 s on 8 vCPUs (AMD EPYC 9755).", "r²SCAN single points in our DFT code, with a search for lower electronic states and Berry phases (96 atoms): 2,373 s on 8 vCPUs (AMD EPYC 9755).", "PBEsol single points in our DFT code, with a search for lower electronic states and Berry phases (96 atoms): 720 s on 8 vCPUs (AMD EPYC 9755).", "LDA single points in our DFT code, with a search for lower electronic states and Berry phases (96 atoms): 777 s on 8 vCPUs (AMD EPYC 9755).", "r²SCAN+rVV10 single points in our DFT code, with a search for lower electronic states, 2 runs (96 atoms): 331 to 393 s each on 8 vCPUs (AMD EPYC 9755)."]}